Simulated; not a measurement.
{"defect": "a dangling bond on Ga, backed by two As and one O", "passivant": "Si in place of the Ga", "place": "0.3 Å into the In₀.₅Ga₀.₅As from interface 2, the lower cation-terminated (001) face of In₀.₅Ga₀.₅As under Al₂O₃", "stack": "Al₂O₃ on cation-terminated In₀.₅Ga₀.₅As(001)", "series": ["one dangling bond's passivants (at H122, a dangling bond on Ga, backed by two As and one O) in a stack of Al₂O₃ on cation-terminated In₀.₅Ga₀.₅As(001), by the passivant", "Si in place of the Ga on the dangling bonds in a stack of Al₂O₃ on cation-terminated In₀.₅Ga₀.₅As(001)"], "model": "The clean cell has 262 atoms and is 11.8 × 11.7 Å in the plane. It repeats 19 Å of In₀.₅Ga₀.₅As and 13 Å of amorphous Al₂O₃, with no vacuum. The cell is a periodic stack of 19 Å of In₀.₅Ga₀.₅As(001), at its own r²SCAN lattice in the plane, and 13 Å of amorphous Al₂O₃, of about 3.2 g/cm³. The alloy is ordered, with In and Ga in alternate planes that are normal to the interface. The channel's two faces have 19 In–O, 14 Ga–O and 2 Ga–H bonds. The film has just enough oxygen to close every shell. The learned potentials NEP89 and PET-MAD melted the film and cooled it over about 140 ps, with restraints that kept the faces' chosen bonds, the layers and a small dipole, and kept it from crystallising. It was chosen from several such quenches for a clean gap and a weak field in the channel, in r²SCAN. r²SCAN made and undid 12 defects in it, to let it settle, and relaxed its atoms and its period. A real interface has many local structures, and this is only one model. The disorder of so small a cell leaves a built-in field of about 0.5 V/nm in the film, in HSE06, which shifts its levels with depth.", "method": "Plane-wave PAW DFT in our DFT code, with waves that fade out about a cutoff of 510 eV and end at 561, the one k-point (¼, ¼, ¼) and 0.01 eV of Gaussian smearing. The meta-GGA r²SCAN and the screened hybrid HSE06 each relaxed all the atoms, at a fixed lattice. The learned potential PET-MAD, which knows no charge, relaxed 11 starts of the bare defect and 30 with the passivant, and proposed their forms. Rough neutral single points, and then the relaxed states' orbitals, suggested which charges could be stable with the Fermi level between about -1.6 and 2.5 eV on HSE06's scale below. No charge past ±4 was tried, nor past ±2 in a cell that differs from the clean one only by an O atom or an added H. r²SCAN relaxed the likeliest forms, and any that were built by rule, with the charge +1, 0 or −1 when bare and +4, +3, +2, +1, 0, −1 or −2 with the passivant. HSE06 relaxed the lowest of them, and further starts. Each charge's lowest state was then solved again with a free spin and a search for lower electronic states. A charge counts only if it stays at the defect, and its periodic images are removed by this study's own solution of Komsa and Pasquarello's model for layered dielectrics. The single points are only of the charges that HSE06 holds. So small a cell can't show a shallow level. A layer's band edges are calculated apart, in the same functional on a k-mesh, and lined up by the potential at its inner atoms. They are the bulk material's, and lack a thin layer's confinement, though a monolayer's are those of the lone sheet. A crystal's have r²SCAN's shift from spin–orbit coupling, which nothing else has, and a glass's lie in the tails of its bands. No energy has vibrations or temperature.", "known_errors": "Against 10 measured activation energies of H₂'s reaction with dangling bonds and of the H's loss, with zero-point terms, HSE06 was 0.35 eV off on average (16% of their size). That missed our marks, but beat predicting no change between like cases. The others' mean misses were: HISS 0.36 eV (17%), r²SCAN 0.39 eV (18%). At the Si and Ge of a channel, its barriers counted from H₂ in the gas were on average 0.33 eV too low (21%), and its energies to free an H atom 0.48 eV too high (18%). Some of the measured barriers count from H₂ dissolved in the oxide, which could move that first error by 0.1 eV (6%) either way. Those are all in Si, SiGe, SiC or SiO₂, and no other material's, passivant's or step's energy was checked. r²SCAN's anharmonic X–H stretches were on average 2.6% from 12 measured ones, some of them on free surfaces. That failed our check, as it did no better between like cases than predicting no change. Against 10 measured levels of dangling bonds at Si and SiC under SiO₂, HSE06 was 0.58 eV off on average (28% of the gap). That failed our check, as it did no better between like cases than predicting no change. On Si its +1/0 levels were on average 0.31 eV too low (28%), and its 0/−1 levels 0.13 eV too high (12%). On SiC those of a C adatom over a second-layer C, which may not be the measured centre, were 2.01 eV too high (62%). Against 46 measured levels of main-group defects in bulk crystals, placed in the middle of such stacks' channels, HSE06 gave a value for 43, and was 0.13 eV off on average (7% of the gap). That missed our marks, but beat predicting no change between like cases. Against 24 measured levels of transition metals placed likewise, HSE06 was 0.18 eV off on average (13% of the gap). That passed our check. Against 9 measured levels in insulators, which are less surely assigned, HSE06 gave a value for 7, and was 0.54 eV off on average (8% of the insulator's calculated gap), mostly too low. That missed our marks, but beat predicting no change between like cases. Against 36 measured valence offsets at insulators, HSE06 was 0.73 eV off on average (36% of their size), mostly too low. That missed our marks, but beat predicting no change between like cases. HSE06's isotropic hyperfine couplings were a median of 22% from 9 measured ones. That missed our marks, but beat predicting no change between like cases. This stack's HSE06 barrier for holes from In₀.₅Ga₀.₅As into amorphous Al₂O₃, as a mean over its interfaces, is 0.50 eV (19%) under one laboratory's measurement. This stack's HSE06 barrier for electrons from the valence edge of In₀.₅Ga₀.₅As into amorphous Al₂O₃, as a mean over its interfaces, is 0.08 eV (2%) under the median of 2 laboratories' measurements. A 4×4 k-mesh moved r²SCAN's formation energies of seven defects by up to 0.03 eV (about 1%) in a stack on Si that is 12 Å wide, and a Si vacancy's by 0.18 eV (about 5%) in one of 11 Å. The search for forms had one round unless the method says two, and it can miss a lower one, above all in a glass. After one round, a harder search put some charge over 0.1 eV lower in r²SCAN in 18 of 70 random defects, by 0.55 eV on average (19% of those formation energies) and up to 1.3. After two, a third round did so in 8 of 50 others, by 0.47 eV on average (23% of those formation energies) and up to 1.0. A state with fewer than two unpaired electrons had our DFT code's light search for lower electronic states, and its standard one lowered none of 180 such states. In 139 defects, VASP's r²SCAN levels on the same structures differed by 0.02 eV on average (0.8% of the first layer's HSE06 gap). In 73 cases drawn at random, a wider search from another seed found a passivated form over 0.1 eV lower in r²SCAN for 21, by up to 3.44 eV (74% of its binding energy). In 69 cases, VASP's r²SCAN binding energy on the same structures differed by 0.03 eV on average (0.5%).", "notes": ["At a level outside the gap of In₀.₅Ga₀.₅As, one of the two charges would in time give its carrier to those bands. It stays at the defect here, since this thin cell's gap is wider or its own atoms hold it.", "Bare: In charge −1 it lies 0.8 Å into the amorphous Al₂O₃ from interface 2, the lower cation-terminated (001) face of In₀.₅Ga₀.₅As under Al₂O₃."], "conventions": "Edges, levels and orbitals count from each functional's own valence edge of In₀.₅Ga₀.₅As, where that layer comes nearest to the bare defect. A built-in field makes that edge vary with depth, which moves any energy that changes the charge. A binding energy is what it takes to remove the passivant, and a reaction energy is negative where passivation gives energy off. A solid element has its r²SCAN structure, a dense k-mesh, and no spin unless it's Cr, Mn, Fe, Co or Ni. A hybrid's energy for a metal is a doubtful zero, as the program often warned there of an unstable state, and its search lowered Co and Ni by 0.1 to 0.3 eV an atom. An energy at an edge or at mid-gap has the Fermi level there in In₀.₅Ga₀.₅As, and each defect in its lowest held charge. Atoms keep their numbers in the clean stack, added ones follow those, and z runs across the layers. Each near atom is at its periodic image nearest the defect, so a bond may cross the cell's edge. An IAO charge is an atom's charge in our DFT code's intrinsic atomic orbitals.", "band_edges_eV": {"HSE06": {"In₀.₅Ga₀.₅As": {"valence": 0.0, "conduction": 0.52}, "amorphous Al₂O₃": {"valence": -1.93, "conduction": 3.51}}, "HISS": {"In₀.₅Ga₀.₅As": {"valence": 0.0, "conduction": 0.84}, "amorphous Al₂O₃": {"valence": -2.41, "conduction": 4.09}}, "TASK": {"In₀.₅Ga₀.₅As": {"valence": 0.0, "conduction": 0.83}, "amorphous Al₂O₃": {"valence": -1.45, "conduction": 4.66}}, "r²SCAN": {"In₀.₅Ga₀.₅As": {"valence": 0.0, "conduction": 0.19}, "amorphous Al₂O₃": {"valence": -1.32, "conduction": 3.05}}, "G₀W₀ from HSE06, in the bulk crystal, on HSE06's scale, with no like correction to the defect's levels": {"known_error": "G₀W₀'s edges aren't shown to be better than the hybrids'. It has no vertex terms or vibrations, its gap of Si is 1.41 eV, or 26% over the 1.12 measured at room temperature, and a start from r²SCAN made seven crystals' gaps 6 to 15% narrower.", "In₀.₅Ga₀.₅As": {"valence": -0.53}}}, "effect on the gap of In₀.₅Ga₀.₅As": {"bare, it has the charge +1 across the gap, as a fixed charge or an ionised donor; with the passivant, it has a deep level in the gap": ["HSE06", "HISS", "TASK", "r²SCAN"]}, "lowest_held_charges_as_the_Fermi_level_rises_through_that_gap": {"bare": {"HSE06": ["+1"], "HISS": ["+1"], "TASK": ["+1"], "r²SCAN": ["+1"]}, "passivated": {"HSE06": ["+2", "+1"], "HISS": ["+2", "+1"], "TASK": ["+2", "+1", "0"], "r²SCAN": ["+2", "+1"]}}, "charge_transition_levels_eV": {"bare": {"+1/0, which are never the lowest together in HSE06": {"HSE06": 1.17, "HISS": 1.4, "TASK": 1.05, "r²SCAN": 0.87}, "+1/−1": {"HSE06": 1.04, "HISS": 1.29, "TASK": 1.03, "r²SCAN": 0.78}, "0/−1, which are never the lowest together in HSE06": {"HSE06": 0.91, "HISS": 1.18, "TASK": 1.01, "r²SCAN": 0.69}}, "passivated": {"+2/+1": {"HSE06": 0.26, "HISS": 0.32, "r²SCAN": 0.05}, "+1/0": {"HSE06": 0.67, "HISS": 0.9, "TASK": 0.66, "r²SCAN": 0.48}, "0/−1": {"HSE06": 1.44, "HISS": 1.71, "TASK": 1.39, "r²SCAN": 1.13}}}, "agreement_of_the_functionals": {"all_give_the_reaction_with_the_elements_one_sign": true}, "bare_at_mid-gap_in_HSE06": [{"charge": "+1", "net_spin_moment_mu_B": 0, "atoms": [{"atom": "Ga2", "bonds_angstrom": {"O118": 1.803, "As9": 2.421, "As10": 2.498}, "bond_angles_degrees": [106.8, 119.2, 129.4], "iao_charge": 0.62, "iao_charge_in_the_clean_stack": 0.48}], "largest_move_of_a_host_atom_angstrom": {"within 5 Å": 0.54, "beyond": 0.13}, "included_correction_for_periodic_images_eV": 0.05}], "passivated_in_HSE06": [{"charge": "+2", "net_spin_moment_mu_B": 0, "atoms": [{"atom": "Si263", "bonds_angstrom": {"O118": 1.583, "As9": 2.31, "As10": 2.334}, "bond_angles_degrees": [112.6, 118.1, 128.7], "iao_charge": 0.96}, {"atom": "O126", "bonds_angstrom": {"Al213": 1.775, "Ga6": 1.846}, "bond_angles_degrees": [130.2], "iao_charge": -0.84, "iao_charge_in_the_clean_stack": -0.82}, {"atom": "Al197", "bonds_angstrom": {"O121": 1.765, "O249": 1.773, "O118": 1.797, "O227": 1.804}, "bond_angles_degrees": [99.7, 101.8, 105.7, 108.1, 113.6, 126.2], "iao_charge": 1.36, "iao_charge_in_the_clean_stack": 1.3}, {"atom": "O249", "bonds_angstrom": {"Al197": 1.773, "Al142": 1.863, "Al148": 1.89}, "bond_angles_degrees": [97.5, 115.0, 147.1], "iao_charge": -0.9, "iao_charge_in_the_clean_stack": -0.92}, {"atom": "Al258", "bonds_angstrom": {"O121": 1.758, "O236": 1.764, "O262": 1.769, "O156": 1.778}, "bond_angles_degrees": [87.5, 107.5, 107.9, 109.3, 114.9, 127.1], "iao_charge": 1.34, "iao_charge_in_the_clean_stack": 1.31}], "new_bonds_angstrom": {"As9–Si263": 2.31, "As10–Si263": 2.33, "O118–Si263": 1.58, "Al197–O249": 1.77}, "broken_bonds_angstrom": {"O126–Al197": 3.47, "O249–Al258": 2.56}, "largest_move_of_a_host_atom_angstrom": {"within 5 Å": 1.25, "beyond": 0.3}, "localised_orbitals": [{"eV": 0.73, "spin": "both", "filling": 0.0, "share_on_the_near_atoms": 0.5, "largest_shares": {"Si263": 0.24, "As15": 0.07, "As10": 0.06}}], "included_correction_for_periodic_images_eV": 0.2, "near_atoms_angstrom": {"Si263": [-0.54, 0.47, 0.59], "O118": [-1.37, 1.0, -0.65], "As10": [1.27, 1.75, 1.32], "As9": [-1.54, -1.34, 1.62], "O121": [-1.63, -1.53, -1.74], "Al197": [-1.89, 0.16, -2.16], "O249": [-0.61, 0.37, -3.37], "Al258": [-0.46, -2.14, -2.91], "O262": [1.21, -1.6, -3.14], "In1": [-2.85, -2.8, -0.26], "Al142": [1.14, 0.01, -3.87], "In21": [2.75, 0.2, 2.95], "O153": [2.56, 0.96, -3.15], "Ga18": [-0.12, -2.68, 3.23], "In5": [2.97, -2.98, 0.23], "In17": [-3.23, 0.27, 2.97], "In7": [3.54, 2.68, -0.34], "O236": [0.19, -3.74, -2.55], "O227": [-3.38, 0.86, -2.89], "O126": [-4.8, -1.26, -0.93], "Al148": [-1.01, 1.62, -4.74], "O156": [-1.22, -2.2, -4.52], "Ga6": [5.88, -0.05, -0.18], "Al213": [-4.92, -2.19, -2.44]}}, {"charge": "+1", "net_spin_moment_mu_B": 1, "atoms": [{"atom": "Si263", "bonds_angstrom": {"O118": 1.623, "As9": 2.39, "As10": 2.404}, "bond_angles_degrees": [105.4, 113.0, 118.0], "iao_charge": 0.71}, {"atom": "O126", "bonds_angstrom": {"Al213": 1.76, "Ga6": 1.841}, "bond_angles_degrees": [134.9], "iao_charge": -0.84, "iao_charge_in_the_clean_stack": -0.82}, {"atom": "Al197", "bonds_angstrom": {"O121": 1.77, "O118": 1.77, "O249": 1.782, "O227": 1.813}, "bond_angles_degrees": [99.3, 102.4, 104.5, 108.6, 115.0, 125.2], "iao_charge": 1.35, "iao_charge_in_the_clean_stack": 1.3}, {"atom": "O249", "bonds_angstrom": {"Al197": 1.782, "Al142": 1.85, "Al148": 1.88}, "bond_angles_degrees": [98.0, 115.4, 145.7], "iao_charge": -0.91, "iao_charge_in_the_clean_stack": -0.92}, {"atom": "Al258", "bonds_angstrom": {"O121": 1.751, "O236": 1.765, "O262": 1.768, "O156": 1.783}, "bond_angles_degrees": [87.5, 106.7, 107.7, 108.4, 115.5, 128.4], "iao_charge": 1.33, "iao_charge_in_the_clean_stack": 1.31}], "new_bonds_angstrom": {"As9–Si263": 2.39, "As10–Si263": 2.4, "O118–Si263": 1.62, "Al197–O249": 1.78}, "broken_bonds_angstrom": {"O126–Al197": 3.47, "O249–Al258": 2.56}, "largest_move_of_a_host_atom_angstrom": {"within 5 Å": 1.24, "beyond": 0.23}, "hirshfeld_spins": {"Si263": 0.5, "As10": 0.09, "As9": 0.08}, "hyperfine_couplings_MHz": [{"atom": "Si263", "isotope": "Si-29", "isotropic": -529.9, "principal_values": [-638.1, -476.7, -474.8]}, {"atom": "Ga20", "isotope": "Ga-69", "isotropic": 170.4, "principal_values": [160.1, 162.2, 189.0]}, {"atom": "As10", "isotope": "As-75", "isotropic": 132.4, "principal_values": [103.6, 110.9, 182.7]}, {"atom": "In17", "isotope": "In-115", "isotropic": 121.4, "principal_values": [109.3, 111.3, 143.5]}], "localised_orbitals": [{"eV": -0.35, "spin": "up", "filling": 1.0, "share_on_the_near_atoms": 0.67, "largest_shares": {"Si263": 0.32, "As9": 0.09, "As10": 0.09, "O118": 0.05}}], "included_correction_for_periodic_images_eV": 0.05}, {"charge": "0", "net_spin_moment_mu_B": 0, "atoms": [{"atom": "Si263", "bonds_angstrom": {"O118": 1.662, "As10": 2.479, "As9": 2.484}, "bond_angles_degrees": [96.4, 103.9, 106.3], "iao_charge": 0.5}, {"atom": "O126", "bonds_angstrom": {"Al213": 1.752, "Ga6": 1.838}, "bond_angles_degrees": [137.6], "iao_charge": -0.85, "iao_charge_in_the_clean_stack": -0.82}, {"atom": "Al197", "bonds_angstrom": {"O118": 1.747, "O121": 1.771, "O249": 1.79, "O227": 1.823}, "bond_angles_degrees": [99.5, 102.2, 103.4, 107.2, 118.7, 123.2], "iao_charge": 1.33, "iao_charge_in_the_clean_stack": 1.3}, {"atom": "O249", "bonds_angstrom": {"Al197": 1.79, "Al142": 1.842, "Al148": 1.866}, "bond_angles_degrees": [98.8, 115.8, 144.0], "iao_charge": -0.91, "iao_charge_in_the_clean_stack": -0.92}, {"atom": "Al258", "bonds_angstrom": {"O121": 1.744, "O236": 1.765, "O262": 1.768, "O156": 1.788}, "bond_angles_degrees": [87.5, 105.3, 106.7, 107.5, 115.9, 131.3], "iao_charge": 1.32, "iao_charge_in_the_clean_stack": 1.31}], "new_bonds_angstrom": {"As9–Si263": 2.48, "As10–Si263": 2.48, "O118–Si263": 1.66, "Al190–O228": 2.21, "Al197–O249": 1.79}, "broken_bonds_angstrom": {"O126–Al197": 3.49, "O249–Al258": 2.56}, "largest_move_of_a_host_atom_angstrom": {"within 5 Å": 1.25, "beyond": 0.41}, "localised_orbitals": [{"spin": "both", "filling": 1.0, "share_on_the_near_atoms": 0.74, "largest_shares": {"Si263": 0.37, "As9": 0.1, "As10": 0.1, "O118": 0.06}}], "included_correction_for_periodic_images_eV": -0.01}, {"charge": "−1", "net_spin_moment_mu_B": 1, "atoms": [{"atom": "Si263", "bonds_angstrom": {"O118": 1.669, "As10": 2.46, "As9": 2.483}, "bond_angles_degrees": [96.0, 104.7, 108.5], "iao_charge": 0.47}, {"atom": "In7", "bonds_angstrom": {"O127": 2.139, "O117": 2.338, "As15": 2.839, "As10": 2.86}, "bond_angles_degrees": [93.8, 98.6, 104.8, 106.2, 123.8, 127.4], "iao_charge": 0.61, "iao_charge_in_the_clean_stack": 0.82}, {"atom": "O126", "bonds_angstrom": {"Al213": 1.759, "Ga6": 1.851}, "bond_angles_degrees": [132.6], "iao_charge": -0.85, "iao_charge_in_the_clean_stack": -0.82}, {"atom": "Al197", "bonds_angstrom": {"O118": 1.741, "O121": 1.766, "O249": 1.796, "O227": 1.83}, "bond_angles_degrees": [99.0, 103.7, 104.2, 108.0, 117.2, 122.5], "iao_charge": 1.33, "iao_charge_in_the_clean_stack": 1.3}, {"atom": "O249", "bonds_angstrom": {"Al197": 1.796, "Al142": 1.853, "Al148": 1.858}, "bond_angles_degrees": [99.1, 115.0, 144.6], "iao_charge": -0.91, "iao_charge_in_the_clean_stack": -0.92}, {"atom": "Al258", "bonds_angstrom": {"O121": 1.741, "O236": 1.767, "O262": 1.769, "O156": 1.794}, "bond_angles_degrees": [87.2, 105.0, 106.4, 107.0, 116.4, 132.0], "iao_charge": 1.33, "iao_charge_in_the_clean_stack": 1.31}], "new_bonds_angstrom": {"As9–Si263": 2.48, "As10–Si263": 2.46, "O118–Si263": 1.67, "Al190–O228": 2.18, "Al197–O249": 1.8}, "broken_bonds_angstrom": {"O126–Al197": 3.48, "O249–Al258": 2.55}, "largest_move_of_a_host_atom_angstrom": {"within 5 Å": 1.27, "beyond": 0.43}, "hirshfeld_spins": {"In7": 0.29, "As10": 0.12, "As15": 0.08, "O117": 0.08}, "hyperfine_couplings_MHz": [{"atom": "In7", "isotope": "In-115", "isotropic": 6634.5, "principal_values": [6602.0, 6616.4, 6685.1]}, {"atom": "As10", "isotope": "As-75", "isotropic": 457.6, "principal_values": [417.4, 430.3, 525.0]}, {"atom": "As15", "isotope": "As-75", "isotropic": 425.3, "principal_values": [402.8, 407.2, 466.0]}, {"atom": "Ga20", "isotope": "Ga-69", "isotropic": 366.8, "principal_values": [356.4, 358.8, 385.3]}], "localised_orbitals": [{"eV": 0.49, "spin": "up", "filling": 1.0, "share_on_the_near_atoms": 0.79, "largest_shares": {"Si263": 0.39, "As9": 0.1, "As10": 0.1, "O118": 0.06}}, {"eV": 0.53, "spin": "down", "filling": 1.0, "share_on_the_near_atoms": 0.79, "largest_shares": {"Si263": 0.39, "As10": 0.1, "As9": 0.09, "O118": 0.06}}, {"eV": 1.15, "spin": "up", "filling": 1.0, "share_on_the_near_atoms": 0.49, "largest_shares": {"In7": 0.27, "As10": 0.12, "As15": 0.09, "O117": 0.08}}], "included_correction_for_periodic_images_eV": -0.01}, {"charge": "−2", "net_spin_moment_mu_B": 0, "atoms": [{"atom": "Si263", "bonds_angstrom": {"O118": 1.676, "As10": 2.447, "As9": 2.489}, "bond_angles_degrees": [95.5, 105.5, 110.8], "iao_charge": 0.44}, {"atom": "O126", "bonds_angstrom": {"Al213": 1.768, "Ga6": 1.862, "In1": 2.484}, "bond_angles_degrees": [91.8, 128.4, 139.0], "iao_charge": -0.84, "iao_charge_in_the_clean_stack": -0.82}, {"atom": "Al197", "bonds_angstrom": {"O118": 1.736, "O121": 1.762, "O249": 1.802, "O227": 1.834}, "bond_angles_degrees": [98.5, 103.9, 106.3, 109.0, 115.2, 122.0], "iao_charge": 1.32, "iao_charge_in_the_clean_stack": 1.3}, {"atom": "O249", "bonds_angstrom": {"Al197": 1.802, "Al148": 1.851, "Al142": 1.864}, "bond_angles_degrees": [99.5, 114.2, 145.0], "iao_charge": -0.91, "iao_charge_in_the_clean_stack": -0.92}, {"atom": "Al258", "bonds_angstrom": {"O121": 1.738, "O236": 1.769, "O262": 1.77, "O156": 1.799}, "bond_angles_degrees": [87.0, 104.6, 106.3, 106.5, 116.7, 132.6], "iao_charge": 1.33, "iao_charge_in_the_clean_stack": 1.31}], "new_bonds_angstrom": {"In1–O126": 2.48, "As9–Si263": 2.49, "As10–Si263": 2.45, "O118–Si263": 1.68, "Al190–O228": 2.14, "Al197–O249": 1.8}, "broken_bonds_angstrom": {"O126–Al197": 3.49, "O249–Al258": 2.55}, "largest_move_of_a_host_atom_angstrom": {"within 5 Å": 1.28, "beyond": 0.53}, "localised_orbitals": [{"eV": 0.88, "spin": "both", "filling": 1.0, "share_on_the_near_atoms": 0.77, "largest_shares": {"Si263": 0.38, "As10": 0.09, "As9": 0.09, "O118": 0.06}}, {"eV": 1.27, "spin": "both", "filling": 1.0, "share_on_the_near_atoms": 0.53, "largest_shares": {"In7": 0.29, "As10": 0.13, "As15": 0.08, "O117": 0.07}}], "included_correction_for_periodic_images_eV": 0.09}], "higher_forms_with_the_passivant": {"charge +1": {"r²SCAN": [{"eV_higher": 0.1, "net_spin_moment_mu_B": 1, "new_bonds_angstrom": {"As9–Si263": 2.37, "As10–Si263": 2.4, "O118–Si263": 1.61, "Al190–O228": 2.16, "Al197–O249": 1.79}, "broken_bonds_angstrom": {"O126–Al197": 3.45, "O249–Al258": 2.57}}, {"eV_higher": 0.51, "net_spin_moment_mu_B": 1, "new_bonds_angstrom": {"As9–Si263": 2.39, "As10–Si263": 2.55, "O118–Si263": 1.64}}]}}, "charges_tried_and_not_held_with_the_passivant": {"r²SCAN": {"+4": "a hole lay in the stack's own filled states, wholly or in part", "+3": "a hole lay in the stack's own filled states, wholly or in part", "−2": "an electron lay in the stack's own empty states, wholly or in part"}}, "run_times": ["r²SCAN relaxation in our DFT code, 28 runs (261 to 262 atoms): 120 to 1,646 s each on 16 vCPUs (AMD EPYC, Intel Xeon, Intel Xeon 6975P-C, Intel Xeon Platinum 8488C).", "search of the defect's forms with the learned potential PET-MAD, 2 runs (261 atoms): 159 to 376 s each on 16 vCPUs (AMD EPYC).", "r²SCAN single point with a search for lower states in our DFT code, 9 runs (261 to 262 atoms): 112 to 885 s each on 32 vCPUs (AMD EPYC, Intel Xeon).", "r²SCAN rough single points on the proposed forms in our DFT code, 3 runs (261 atoms): 182 to 280 s each on 16 vCPUs (AMD EPYC, Intel Xeon 6975P-C).", "HSE06 relaxation in our DFT code, 6 runs (261 to 262 atoms): 298 to 1,806 s each on 32 vCPUs (AMD EPYC, Intel Xeon).", "HSE06 single point with a search for lower states in our DFT code, 4 runs (261 to 262 atoms): 53 to 74 s each on one H200.", "HSE06 relaxation in our DFT code, 4 runs (261 atoms): 25 to 47 s each on one H200.", "HISS single point with a search for lower states in our DFT code, 3 runs (261 atoms): 65 to 90 s each on one H200.", "HISS single point with a search for lower states in our DFT code, 6 runs (261 to 262 atoms): 71 to 89 s each on one H100.", "TASK single point with a search for lower states in our DFT code, 9 runs (261 to 262 atoms): 115 to 438 s each on 32 vCPUs (AMD EPYC, Intel Xeon).", "HSE06 single point with a search for lower states in our DFT code, 5 runs (261 atoms): 55 to 77 s each on one H100."]}